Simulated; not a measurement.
{"molecule": "SnMe2(CF3)", "what": "The cross section and rate for the ionisation of dimethyl(trifluoromethyl)tin by electrons, with its polarisability, in the gas", "formula": "C3H6F3Sn", "ligands": {"Me": "methyl", "CF3": "trifluoromethyl"}, "about": "Each species is calculated as one molecule in vacuum, in its lowest form found. Molecules are chosen to fill series, and some have never been made.", "series": ["The ions of MMe2(CF3), in the gas", "The ions of SnMe2X, in the gas", "The ions of SnMeₙ(CF3), in the gas"], "method": {"structure": "The lowest form found of the neutral, a doublet, from starts that the learned potential OrbMol-v2 proposed. It was relaxed in ωB97X-D3(BJ), in PySCF.", "cross_section": "The binary-encounter-Bethe (BEB) model of Kim and Rudd (Phys. Rev. A 50, 3954), a formula with no fitted constant, on the binding and kinetic energies of Hartree–Fock orbitals from PySCF 2.15.1. Those are in def2-TZVP. The level with the largest share (94%) of the orbital that ωB97X-D3(BJ)'s ion lacks is moved to ωB97M-V's vertical ionisation energy, as is any that lies above that, and the others keep Hartree–Fock's energies, which are often too deep. The rates depend strongly on those levels, so they're rougher than the peak. It's the total over all the ions that a collision gives, but leaves out excitation followed by autoionisation. Orbitals of like energies are listed together. Atoms beyond Ne have that basis uncontracted, and SBKJC core potentials, after Huo and Kim (Chem. Phys. Lett. 319, 576). Ionisation from those cores is left out.", "on_G₀W₀'s_levels": "The same sum, on ωB97X-D3(BJ)'s orbitals in that basis, with their binding energies from PySCF's G₀W₀ (density-fitted, by analytic continuation), and with no level moved. Each estimates a band of the photoelectron spectrum, without spin–orbit coupling, though beyond about 20 eV a real band often breaks up into satellites. Levels that DFT puts deeper than 40 eV only keep DFT's energies, and are marked so. A level's make-up is Löwdin's, in the free atoms' orbitals. Each spin has levels of its own, which only roughly stand for the ion's multiplets.", "dipole_and_polarisability": "ωB97M-V without its VV10 term, in PySCF, with all electrons in x2c-TZVPPall and diffuse functions. The polarisability is the electronic part alone, from the dipole in small static fields."}, "checks_against_measurements": ["On 13 measured peak cross sections of main-group molecules (etchants, CO2 and halides of Si, Ga, Ge and Sn), BEB on Hartree–Fock's levels is off by a mean of 1.54 Å² (20.6%), and it misses the limits that were set beforehand (20% in values, 50% in their differences, and 85% of those with the right sign). Its mean signed error is -9.8%, and its largest is 3.71 Å². Its differences between related molecules are 38% off, and 10 of the 11 that are clearly not zero have the right sign. On those 13, BEB on G₀W₀'s levels is off by 22.7%, and misses the limits too. On 7 more (alcohols, oxides of nitrogen and C2H2), which are too few to judge, the two are off by 12.5% and 20.6%, or 16.1% and 19.5% with a rough value for SiMe4.", "The rates, and the cross sections away from the peak, aren't checked.", "On 240 measured photoelectron bands up to 20 eV, of 50 small closed-shell molecules with no metal (matched in order), G₀W₀ is off by a mean of 0.24 eV (1.6%) and at most 1.0 eV, which passes the limit of 3% that was set beforehand. On 58 measured first bands of closed shells, many with heavy atoms, G₀W₀ is off by a mean of 0.15 eV (1.3%) and at most 0.5 eV, which passes the limit of 3% that was set beforehand. Radicals' aren't checked.", "On 16 measured polarisabilities (of hydrides, halides, three metallocenes and OsO4), ωB97M-V is off by a mean of 0.31 Å³ (3.6%), which passes the limit of 6% that was set beforehand, as do its trends. It had no case like this one, so this counts as unchecked."], "vertical_ionisation_energy_eV": {"ωB97M-V": 8.11, "PBE0-D3(BJ)": 8.07, "r²SCAN-D4": 8.07, "B2GP-PLYP-D3(BJ)": 8.1, "CCSD(T)": 8.13}, "Hartree–Fock_orbitals_[binding_eV,kinetic_eV,electrons]": [[8.9, 17.7, 1, "moved to the ionisation energy"], [11.0, 24.4, 1], [11.5, 45.4, 1], [11.6, 25.3, 1], [11.9, 47.7, 1], [15.3, 25.9, 5], [15.6, 25.3, 3], [15.9, 30.9, 1], [16.8, 30.0, 1], [17.1, 94.0, 2], [17.4, 90.5, 4], [18.6, 84.6, 4], [21.4, 63.3, 2], [21.5, 74.0, 4], [25.4, 32.8, 2], [25.4, 70.1, 2], [26.0, 38.3, 2], [43.7, 105.5, 4], [46.1, 92.1, 2], [305.7, 436.0, 4], [312.0, 436.6, 2], [716.0, 1013.4, 6]], "BEB_cross_section_Å²": {"10 eV": 0.293, "12 eV": 0.68, "15 eV": 1.57, "20 eV": 3.96, "30 eV": 8.2, "50 eV": 12.1, "70 eV": 13.2, "100 eV": 13.2, "200 eV": 11.0, "500 eV": 6.74, "1000 eV": 4.17}, "its_peak": {"eV": 84, "Å²": 13.4}, "BEB_rate_coefficient_for_Maxwellian_electrons_m³_per_s": {"kT = 2 eV": {"value": 3.9e-16, "with_the_methods'_highest_and_lowest_ionisation_energies": [3.9e-16, 4e-16]}, "kT = 3 eV": {"value": 2.6e-15, "with_the_methods'_highest_and_lowest_ionisation_energies": [2.6e-15, 2.6e-15]}, "kT = 5 eV": {"value": 1.6e-14, "with_the_methods'_highest_and_lowest_ionisation_energies": [1.6e-14, 1.6e-14]}, "kT = 10 eV": {"value": 8.3e-14, "with_the_methods'_highest_and_lowest_ionisation_energies": [8.3e-14, 8.3e-14]}}, "on_G₀W₀'s_levels": {"G₀W₀_levels_[binding_eV,kinetic_eV,electrons,make-up]": [[8.4, 20.0, 1, "57% Sn 5p"], [10.6, 25.8, 1, "71% C 2p"], [10.6, 52.3, 1, "38% C 2p, 29% F 2p"], [10.9, 53.3, 1, "38% C 2p, 30% F 2p"], [11.0, 26.4, 1, "72% C 2p"], [14.4, 32.5, 4, "53% C 2p, 34% H 1s"], [14.5, 27.8, 2, "57% C 2p, 36% H 1s"], [14.6, 36.6, 2, "43% C 2p, 22% F 2p"], [14.6, 91.6, 2, "94% F 2p"], [14.7, 49.8, 1, "38% C 2p, 36% F 2p"], [15.1, 70.7, 2, "68% F 2p"], [15.2, 84.3, 2, "88% F 2p"], [15.3, 33.4, 1, "35% Sn 5s, 33% C 2p"], [16.2, 84.6, 4, "98% F 2p"], [18.8, 51.6, 2, "50% F 2p, 33% C 2p"], [19.3, 76.9, 4, "76% F 2p"], [22.5, 33.5, 3, "51% C 2s, 37% H 1s"], [22.6, 79.1, 2, "54% F 2p, 22% C 2s"], [22.9, 32.9, 1, "49% C 2s, 33% H 1s"], [37.3, 106.0, 4, "84% F 2s"], [39.8, 90.4, 2, "70% F 2s"], [279.7, 435.6, 4, "99% C 1s", "DFT's"], [285.5, 436.0, 2, "100% C 1s", "DFT's"], [674.3, 1012.8, 6, "100% F 1s", "DFT's"]], "BEB_cross_section_Å²": {"10 eV": 0.211, "12 eV": 0.712, "15 eV": 1.74, "20 eV": 4.76, "30 eV": 9.58, "50 eV": 13.8, "70 eV": 15.0, "100 eV": 14.9, "200 eV": 12.4, "500 eV": 7.55, "1000 eV": 4.66}, "its_peak": {"eV": 82, "Å²": 15.1}, "BEB_rate_coefficient_for_Maxwellian_electrons_m³_per_s": {"kT = 2 eV": 3.8e-16, "kT = 3 eV": 2.8e-15, "kT = 5 eV": 1.8e-14, "kT = 10 eV": 9.6e-14}, "agreement": "Its first level, at 8.42 eV, is 4% above ωB97M-V's vertical ionisation energy without its spin–orbit shift. Its peak is 13% above that on Hartree–Fock's levels, and its rate at kT = 3 eV is 9% above theirs."}, "in_ωB97M-V": {"dipole_moment_D": 3.33, "mean_polarisability_Å³": 12.7}, "atoms_in_ωB97X-D3(BJ)_Å": "Sn 0.000 0.000 0.000; C -1.787 -1.171 0.152; H -1.770 -1.790 1.060; H -1.897 -1.822 -0.726; H -2.648 -0.485 0.199; C 0.141 1.422 1.596; H 1.014 2.075 1.457; H 0.223 0.911 2.566; H -0.772 2.038 1.589; F -1.408 2.114 -1.580; C -0.361 1.263 -1.789; F 0.698 2.044 -2.125; F -0.676 0.543 -2.897", "run_times": ["ωB97X-D3(BJ) relaxations of a neutral species, with its vibrations, and its single points in four functionals and with spin–orbit coupling, and its ions at that structure, its Hartree–Fock orbitals and its dipole in small fields, in PySCF (13 atoms): 591 s on 8 vCPUs (AMD EPYC).", "ωB97X-D3(BJ) single points of a neutral and its cation, with the neutral's Hartree–Fock orbitals and G0W0 levels, in PySCF (13 atoms): 115 s on 8 vCPUs (Intel Xeon)."]}